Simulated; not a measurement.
{"formula": "MgTiAu6", "space_group": "C2/m", "property": "electric field gradients and quadrupole couplings", "method": {"name": "r²SCAN", "program": "dft", "known_error": "These runs use the DFT code's usual PAW data, as the ground state did."}, "notes": ["The gradients are for atoms at rest. Vzz is the tensor's principal value of largest size. A coupling is the size of eQVzz/h, for the isotope's tabulated quadrupole moment Q (Stone, IAEA, INDC(NDS)-0833, 2021). A site's number counts its element's sites in the structure's order.", "Spin–orbit coupling is left out, which can move the gradients at and beside Au. In our tests it moved some heavy elements' by next to nothing, and Bi's in Bi₂Se₃ by over half.", "The gradients are those of the magnetic state, whose order, uneven filling of the orbitals or slight distortion can give a site a gradient or an asymmetry that the structure's symmetry forbids. Where it makes a site's atoms differ, the largest is given. An NQR line leaves out the hyperfine field of that order, which would split it."], "caution": "Some of these results are doubtful; see the notes after them.", "structure": {"cell": {"a": 9.068, "b": 4.108, "c": 8.23, "beta": 116.85}, "sites": [["Mg", "2a", 0, 0, 0], ["Ti", "2c", 0, 0, 0.5], ["Au", "4i", 0.2494, 0, 0.8712], ["Au", "4i", 0.251, 0, 0.3795], ["Au", "4i", 0.4969, 0, 0.2526]], "relaxed_in": "r²SCAN", "starting_structure": "a calculated one from the Alexandria database"}, "values": {"sites": {"Mg": {"Vzz_1e21_V_per_m2": 0.39, "asymmetry": 0.29, "isotope": "25Mg", "quadrupole_coupling_size_MHz": 1.86, "highest_NQR_line_MHz": 0.548}, "Ti": {"Vzz_1e21_V_per_m2": 1.77, "asymmetry": 0.63, "isotope": "49Ti", "quadrupole_coupling_size_MHz": 10.6, "highest_NQR_line_MHz": 2.17}, "Au1": {"Vzz_1e21_V_per_m2": 2.09, "asymmetry": 0.72, "Vzz_axis": "at 31° to its shortest bond (to Ti)", "isotope": "197Au", "quadrupole_coupling_size_MHz": 27.6, "highest_NQR_line_MHz": 14.9}, "Au2": {"Vzz_1e21_V_per_m2": -3.18, "asymmetry": 0.93, "Vzz_axis": "at 38° to its shortest bond (to Au)", "isotope": "197Au", "quadrupole_coupling_size_MHz": 42.1, "highest_NQR_line_MHz": 23.9}, "Au3": {"Vzz_1e21_V_per_m2": -5.82, "asymmetry": 0.65, "Vzz_axis": "at 42° to its shortest bond (to Au)", "isotope": "197Au", "quadrupole_coupling_size_MHz": 77.0, "highest_NQR_line_MHz": 41.1}}}, "ground_state": {"method": "r²SCAN", "program": "dft", "energy_above_hull_meV_per_atom": 33, "magnetic_order": "antiferromagnetic", "kind_of_order_is_decided_in_this_method": false}, "notes_on_the_results": {"notes": ["By Löwdin's projections in the DFT code, Au1's d orbitals hold 9.76 electrons, and dxy + dx²−y² − (dxz + dyz)/2 − dz² is +0.02, with z along the axis of Vzz; Au2's d orbitals hold 9.68 electrons, and dxy + dx²−y² − (dxz + dyz)/2 − dz² is 0.00, with z along the axis of Vzz; Au3's d orbitals hold 9.72 electrons, and dxy + dx²−y² − (dxz + dyz)/2 − dz² is −0.01, with z along the axis of Vzz. These counts move charge from anions to cations, so they compare only between sites with like neighbours, and to about 0.03 electron. A positive imbalance makes Vzz more positive, but uneven p orbitals, which aren't counted, often outweigh it.", "The gradient at Au1, Au2 and Au3 is less sure than the known error says. Those of linear gold(I) were 11 to 38% too small, and those of square-planar gold(III) up to 1.9 mm/s off, most of all where the measured one is near zero.", "At Mg and Ti, a coarser mesh of k-points may change the gradient by up to a quarter, or by 0.04 × 10²¹ V/m² where it is small.", "Where the asymmetry is near 1, Vzz's sign and axis say little.", "The remaining notes are on the crystal's structure and ground state.", "The magnetic order is undecided, since the lowest states are too close to rank with confidence. Only some starts reach its moments, and DFT often gives such a metal moments that the real one lacks, so this one's may not be real.", "Spin–orbit coupling takes the ground state's largest spin moment from 0.45 to 0.25 μB."]}, "run_times": {"this_property": ["r²SCAN single point with electric field gradients (16 atoms, 700 k-points, spin-polarised): 3.6 min on 16 vCPUs (Intel Xeon).", "r²SCAN single point with electric field gradients on a coarser k-mesh as a check (16 atoms, 350 k-points, spin-polarised): 4.5 min on 16 vCPUs (Intel Xeon).", "r²SCAN single point (16 atoms, 360 k-points, spin-polarised): 2.6 min on 16 vCPUs (AMD EPYC).", "Together these used 2.9 vCPU-hours."]}}